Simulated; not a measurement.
{"formula": "Mn2CrF6", "space_group": "P4_2/mnm", "property": "phonon spectrum", "method": {"name": "harmonic phonons by finite displacements in r²SCAN+U", "program": "Our DFT code for the forces and phonopy 4.13 for the interpolation, with our own scripts for the force constants and sums", "known_error": "In our tests of r²SCAN, 11 of 136 crystals with a measured structure had an imaginary mode, and in 7 crystals whose lowest mode was at 20i to 73i cm⁻¹, VASP's lay within 9 cm⁻¹ of it."}, "notes": ["The force constants are from frozen waves at 6 distinct wavevectors, on a superlattice that is at least 9 Å across.", "The LO–TO splitting is from Born charges and ε∞ found by perturbation theory in our DFT code with PBEsol+U, on the crystal as relaxed in PBEsol+U, with a U of 2.8 eV on Cr and 3.9 eV on Mn, so the longitudinal modes and the highest frequency are less sure than the rest.", "The optical frequencies at Γ are without the shift of the longitudinal modes.", "The zone's boundary is listed only where a wave doubles the cell.", "The dispersion's lines are in the reciprocal axes of the conventional cell, and run from Γ up to the wave that doubles the primitive cell. A point with * is interpolated, which is least sure for the lowest branches, and can make a real mode imaginary. At ζ = 0 the longitudinal modes have their shift for that direction. On a superlattice under 10 Å across, a low mode with * can be off by half or more, as one was in our test of HfVGe.", "A negative frequency is an imaginary one.", "The remaining notes are on the crystal's structure and ground state.", "In our tests on five chlorides and bromides, the gap in r²SCAN with a U was up to 1.5 eV too narrow. We have tested no fluoride, whose gap may be several eV too narrow.", "r²SCAN+U can choose the wrong magnetic order, or give one to a crystal that really has none."], "caution": "Some of these results are doubtful; see the notes after them.", "values": {"has_imaginary_modes": true, "most_imaginary_frequency_cm-1": -114, "most_imaginary_at": "M", "highest_frequency_cm-1": 518, "optical_frequencies_at_gamma_cm-1": [-94, -94, 54, 89, 89, 90, 90, 107, 123, 139, 139, 141, 143, 143, 182, 182, 188, 190, 192, 195, 195, 199, 210, 210, 220, 230, 246, 252, 252, 254, 254, 283, 283, 303, 312, 315, 331, 359, 365, 365, 370, 378, 378, 381, 405, 405, 447, 448, 459, 468, 489], "highest_longitudinal_frequency_at_gamma_cm-1": 516, "frequencies_at_zone_boundary_cm-1": {"M": [-114, -114, 61, 61, 66, 66, 71, 71, 99, 99, 127, 127, 128, 128, 141, 141, 143, 143, 157, 157, 167, 167, 208, 208, 222, 222, 235, 235, 240, 240, 269, 269, 290, 290, 291, 291, 304, 304, 318, 318, 326, 326, 365, 365, 378, 378, 408, 408, 449, 449, 452, 452, 470, 470], "A": [-114, -114, 46, 46, 69, 69, 79, 79, 127, 127, 129, 129, 130, 130, 137, 137, 143, 143, 152, 152, 163, 163, 192, 192, 200, 200, 250, 250, 250, 250, 281, 281, 289, 289, 294, 294, 298, 298, 312, 312, 326, 326, 364, 364, 377, 377, 408, 408, 448, 448, 453, 453, 471, 471], "Z": [-95, -95, 47, 47, 67, 67, 74, 74, 101, 101, 104, 104, 142, 142, 142, 142, 156, 156, 178, 178, 180, 180, 182, 182, 212, 212, 233, 233, 243, 243, 246, 246, 254, 254, 287, 287, 316, 316, 344, 344, 365, 365, 374, 374, 378, 378, 405, 405, 446, 446, 463, 463, 483, 483], "X": [-77, -77, 92, 92, 98, 98, 98, 98, 111, 111, 121, 121, 123, 123, 152, 152, 152, 152, 164, 164, 180, 180, 180, 180, 202, 202, 242, 242, 243, 243, 248, 248, 260, 260, 286, 286, 295, 295, 315, 315, 324, 324, 366, 366, 389, 389, 406, 406, 457, 457, 462, 462, 509, 509], "R": [-65, -65, 82, 82, 95, 95, 95, 95, 114, 114, 127, 127, 149, 149, 150, 150, 152, 152, 162, 162, 170, 170, 178, 178, 199, 199, 227, 227, 236, 236, 256, 256, 273, 273, 280, 280, 301, 301, 317, 317, 324, 324, 373, 373, 380, 380, 408, 408, 442, 442, 484, 484, 500, 500]}, "dispersion_cm-1": {"(ζ, 0, 0)": {"ζ = 0": [-94, -94, 0, 0, 0, 54, 89, 89, 90, 90, 107, 123, 139, 141, 143, 143, 156, 182, 188, 190, 192, 193, 195, 199, 208, 210, 210, 220, 230, 246, 252, 252, 254, 256, 283, 283, 303, 312, 315, 331, 359, 365, 365, 370, 378, 381, 393, 405, 447, 448, 459, 468, 489, 516], "ζ = 1/4*": [-88, -84, 60, 71, 74, 80, 83, 88, 99, 102, 115, 124, 132, 137, 142, 145, 146, 168, 169, 176, 191, 191, 194, 198, 199, 215, 222, 224, 239, 244, 249, 254, 261, 274, 284, 284, 284, 306, 317, 322, 326, 326, 367, 372, 381, 397, 417, 425, 432, 449, 461, 467, 497, 515], "ζ = 1/2": [-77, -77, 92, 92, 98, 98, 98, 98, 111, 111, 121, 121, 123, 123, 152, 152, 152, 152, 164, 164, 180, 180, 180, 180, 202, 202, 242, 242, 243, 243, 248, 248, 260, 260, 286, 286, 295, 295, 315, 315, 324, 324, 366, 366, 389, 389, 406, 406, 457, 457, 462, 462, 509, 509]}, "(ζ, ζ, 0)": {"ζ = 0": [-94, -94, 0, 0, 0, 54, 89, 89, 90, 90, 107, 123, 139, 141, 143, 143, 156, 182, 188, 190, 192, 193, 195, 199, 208, 210, 210, 220, 230, 246, 252, 252, 254, 256, 283, 283, 303, 312, 315, 331, 359, 365, 365, 370, 378, 381, 393, 405, 447, 448, 459, 468, 489, 516], "ζ = 1/4*": [-101, -78, 44, 72, 73, 75, 90, 94, 104, 124, 125, 126, 130, 135, 136, 138, 143, 158, 169, 173, 173, 174, 185, 195, 215, 219, 227, 229, 243, 243, 247, 260, 276, 282, 285, 285, 286, 301, 309, 319, 328, 337, 366, 369, 378, 405, 408, 412, 433, 442, 467, 469, 479, 512], "ζ = 1/2": [-114, -114, 61, 61, 66, 66, 71, 71, 99, 99, 127, 127, 128, 128, 141, 141, 143, 143, 157, 157, 167, 167, 208, 208, 222, 222, 235, 235, 240, 240, 269, 269, 290, 290, 291, 291, 304, 304, 318, 318, 326, 326, 365, 365, 378, 378, 408, 408, 449, 449, 452, 452, 470, 470]}, "(0, 0, ζ)": {"ζ = 0": [-94, -94, 0, 0, 0, 54, 89, 89, 90, 90, 107, 123, 139, 139, 141, 143, 143, 182, 182, 188, 190, 192, 195, 195, 199, 210, 210, 220, 230, 252, 252, 254, 254, 259, 283, 283, 309, 315, 331, 359, 365, 365, 370, 378, 378, 381, 405, 405, 447, 448, 459, 461, 471, 489], "ζ = 1/4*": [-95, -95, 30, 30, 53, 60, 77, 77, 93, 98, 98, 137, 138, 138, 145, 145, 150, 153, 174, 182, 182, 186, 186, 203, 210, 218, 222, 222, 230, 248, 248, 251, 251, 264, 285, 285, 312, 315, 334, 355, 365, 365, 371, 378, 378, 379, 405, 405, 443, 452, 457, 464, 476, 488], "ζ = 1/2": [-95, -95, 47, 47, 67, 67, 74, 74, 101, 101, 104, 104, 142, 142, 142, 142, 156, 156, 178, 178, 180, 180, 182, 182, 212, 212, 233, 233, 243, 243, 246, 246, 254, 254, 287, 287, 316, 316, 344, 344, 365, 365, 374, 374, 378, 378, 405, 405, 446, 446, 463, 463, 483, 483]}}, "density_of_states": {"bin_width_cm-1": 40, "percent_of_modes": [0, 5, 10, 15, 11, 7, 10, 11, 4, 7, 5, 7, 3], "percent_imaginary": 3.7}, "mean_frequency_cm-1": null, "zero_point_energy_meV_per_atom": null, "vibrational_entropy_J_per_K_mol_atoms": null, "isochoric_heat_capacity_J_per_K_mol_atoms": null}, "structure": {"cell": {"a": 4.79, "c": 10.18}, "sites": [["Mn", "4e", 0, 0, 0.3334], ["Cr", "2a", 0, 0, 0], ["F", "4f", 0.2955, 0.2955, 0], ["F", "8j", 0.305, 0.305, 0.3309]], "relaxed_in": "r²SCAN+U (U = 1.7 eV on Mn and 1 eV on Cr)", "starting_structure": "a calculated one from the Alexandria database"}, "ground_state": {"method": "r²SCAN+U", "program": "our DFT code", "energy_above_hull_meV_per_atom": 25, "magnetic_order": "antiferromagnetic"}, "notes_on_the_results": {"notes": ["There are imaginary modes at 6 of the 6 wavevectors that were calculated. The lowest calculated mode is 114i cm⁻¹ at M. It has 97% of its kinetic energy on F. F moves furthest. So the crystal would distort at 0 K, unless zero-point motion prevents it. Heat can make such a structure stable, which harmonic phonons can't show.", "The sums over the modes don't count as values, since they need every mode to be real. With every imaginary mode, which is 3.7% of all, taken as a real one of the same size, the sums over the zone give a mean frequency of 242 cm⁻¹, a zero-point energy of 45.0 meV per atom, and at 298 K an entropy of 26.6 and a heat capacity of 21.9 J/(K·mol of atoms).", "The forces are those of its calculated antiferromagnetic order at 0 K.", "The remaining notes are on the crystal's structure and ground state.", "The lowest calculated mixture of competing phases rests on the fitted energy of Cr, with which that metal's compounds are usually off by 0.1 eV for each of its atoms, and seldom by over 0.3. Alloys and other metal-rich compounds of Cr are left out in r²SCAN+U, and one of them might lower the mixture."]}, "run_times": {"this_property": ["Our DFT code, r²SCAN+U single point, 42 runs (spin-polarised): from 14 s (18 atoms, 128 k-points) to 80 s (36 atoms, 64 k-points) on 16 vCPUs (AMD EPYC), summing to 42 min.", "Our DFT code, PBEsol+U single point, 5 runs (18 atoms, spin-polarised): from 10 s (32 k-points, light settings) to 27 s (192 k-points) on 4 vCPUs (AMD EPYC), summing to 74 s.", "Our DFT code, PBEsol+U search for the lowest filling of the orbitals, 2 runs (18 atoms, 18 k-points, spin-polarised, light settings): 11 to 24 s each on 4 vCPUs (AMD EPYC).", "Our DFT code, PBEsol+U relaxation (18 atoms, 75 k-points, spin-polarised, 4 steps): 11 s on 16 vCPUs (AMD EPYC).", "Our DFT code, PBEsol+U single point with band energies, 2 runs (18 atoms, 192 k-points, spin-polarised): 15 s (bands at 32 k-points) and 17 s (bands at 66 k-points) on 16 vCPUs (AMD EPYC).", "Our DFT code, PBEsol+U DFPT permittivity and Born charges with their ground state (18 atoms, 64 k-points, further k-points of its own for the field's response, spin-polarised): 39 s on 16 vCPUs (AMD EPYC).", "phonopy, phonon spectrum and thermal properties from given force constants (18 atoms): 3 s on 4 vCPUs (AMD EPYC).", "phonopy, phonon density of states from given force constants (18 atoms): 2 s on 4 vCPUs (AMD EPYC).", "phonopy, phonon dispersion from given force constants (18 atoms): 2 s on 4 vCPUs (AMD EPYC).", "Together these used 12 vCPU-hours."]}}